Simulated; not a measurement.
{"formula": "FeAl2", "space_group": "Pnma", "property": "magnetic moments under pressure", "method": {"name": "r²SCAN, from cells of slightly less and more volume with the shape and atoms relaxed, at 0 K", "program": "dft", "known_error": "In our tests of r²SCAN on three strongly magnetic metals, the net moment's fall with pressure was within 12% of the measured one in two of them, but three times too small in YFe₂, and in 29 crystals whose d ln m/d ln V was 1 or more, another meta-GGA found no magnetic order in half, and typically differed by a factor of two in the rest."}, "notes": ["The remaining notes are on the crystal's structure and ground state.", "r²SCAN puts the magnetic metals Cr, Fe and Co too low in energy beside many of their compounds, so one that has been made can seem unstable, most of all where that element is among its competing phases.", "A non-collinear magnetic order, of which none was calculated, may be lower.", "r²SCAN can give a metal moments that are too large, or that the real one lacks, and can choose the wrong order."], "caution": "The crystal's structure or ground state is in some doubt; see the notes after the results.", "values": {"log_moment_slope_with_log_volume": 2.38, "hydrostatic_bulk_modulus_GPa": 114}, "structure": {"cell": {"a": 4.967, "b": 4.071, "c": 7.838}, "sites": [["Fe", "4c", 0.1651, 0.25, 0.1302], ["Al", "4c", 0.0981, 0.25, 0.8042], ["Al", "4c", 0.1583, 0.25, 0.4529]], "relaxed_in": "r²SCAN", "starting_structure": "a calculated one from the Alexandria database"}, "ground_state": {"method": "r²SCAN", "program": "dft", "energy_above_hull_meV_per_atom": 56, "magnetic_order": "antiferromagnetic"}, "notes_on_the_results": {"notes": ["With 2% less and more volume (steps of 0.02 in ln V), and the shape and atoms relaxed, in the same magnetic order, the pressure changes by +2.36 and −2.18 GPa, which is a bulk modulus of 114 GPa. Each 1% of volume changes a by 0.34%, b by 0.29% and c by 0.38%.", "The integral of the spin density's size, which is 0.72 μB per atom, changes by −4.90% when squeezed and by +4.61% when stretched, so d ln m/d ln V is 2.38.", "The remaining notes are on the crystal's structure and ground state.", "The crystal lies 56 meV per atom above another structure of this formula, one built by analogy with a form of RuAl₂, in space group I4/mmm.", "In its magnetic order, a distortion strains the crystal by up to 0.3% and shifts atoms by up to 0.03 Å, which is averaged out in the structure that is given."]}, "run_times": {"this_property": ["r²SCAN relaxation in a fixed cell, 9 runs (24 atoms, 300 k-points, spin-polarised): from 47 s (3 steps) to 2.8 min (4 steps) on 16 vCPUs, summing to 12 min."]}}